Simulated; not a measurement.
{"formula": "MgWO4", "space_group": "P2/c", "property": "the elastic constants, and the bulk, shear and Young's moduli", "method": {"name": "small strains, starting from the crystal as relaxed in vdW-DF3-opt2", "program": "VASP 6.6.1", "run_in": "vdW-DF3-opt2", "as_run": ["VASP strained the relaxed crystal, in vdW-DF3-opt2."], "in_general": "The cell is strained slightly along each independent direction, its atoms are relaxed, and the elastic constants are read from the stresses, in the ground state's own method and magnetic order. The moduli are Hill's means for a dense polycrystal at 0 K. They say how a perfect crystal gives at first, and nothing of when it yields or breaks. Our DFT code, VASP or ABINIT gives the forces and stresses, and our own scripts fit the constants to them. Outside our DFT code they also relax the atoms, and they correct VASP's stress for its cutoff."}, "notes": ["VASP strained the relaxed crystal, in vdW-DF3-opt2."], "structure": {"cell": {"a": 4.694, "b": 5.702, "c": 4.941, "beta": 90.5}, "sites": [["Mg", "2e", 0, 0.171, 0.25], ["W", "2f", 0.5, 0.6816, 0.25], ["O", "4g", 0.2422, 0.1223, 0.5994], ["O", "4g", 0.2833, 0.3929, 0.0645]], "relaxed_in": "vdW-DF3-opt2", "starting_structure": "a measured one from the Crystallography Open Database"}, "values": {"bulk_modulus_in_GPa": 143, "shear_modulus_in_GPa": 66, "Young's_modulus_in_GPa": 173}, "notes_on_the_results": {"notes": ["Elastic constants in GPa (atoms relaxed under strains of about 1%, x along a and y in the plane of a and b): C₁₁ = 218, C₁₂ = 100, C₁₃ = 99.6, C₂₂ = 221, C₂₃ = 90.3, C₃₃ = 281, C₄₄ = 76.2, C₅₅ = 88.7, C₆₆ = 46.2, C₁₅ = 10.7, C₂₅ = −5.0, C₃₅ = 24.5, C₄₆ = −20.8.", "A polycrystal, by Hill's mean: bulk modulus 143 GPa, shear modulus 66.5 GPa, Young's modulus 173 GPa, Poisson's ratio 0.30."]}, "run_times": {"this_calculation": ["The learned potential PET-OMat, finite-difference Hessian to precondition DFT's relaxation, 9 runs (12 atoms): 9 to 17 s each on 4 vCPUs, summing to 1.8 min.", "VASP, vdW-DF3-opt2 relaxation in a fixed cell for the elastic constants, 9 runs (12 atoms, 150 k-points): from 2.6 min (2 steps) to 10 min (5 steps) on 16 vCPUs, summing to 51 min.", "Together these used 14 vCPU-hours."]}}